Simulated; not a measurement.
{"formula": "CsCaIBr2", "space_group": "I4/mcm", "property": "Bader charges", "method": {"name": "r²SCAN+rVV10, with Bader's analysis of the density", "program": "our DFT code", "known_error": "In our tests on over 100 crystals, our DFT code's and VASP's mean charges of an element differed by 0.01 e in the median, and by about 0.3 e at most, in perchlorates, where our DFT code's match a calculation with all the electrons."}, "notes": ["A Bader charge is not an oxidation state: in a salt it's usually smaller, and in an alloy it also counts how the atoms share the space.", "Our own script averages the atoms' charges, and gives any maximum of the density on a bond between two like atoms of a non-metal or metalloid to those atoms.", "The values leave out spin–orbit coupling.", "The remaining notes are on the crystal's structure and ground state.", "The gap of a halide in r²SCAN+rVV10 is typically 25 to 35% too narrow, by our tests.", "With spin–orbit coupling a gap in r²SCAN+rVV10 is usually too narrow, so it needn't be nearer the real one than the gap without."], "values": {"mean_charges_e": {"Cs": 0.85, "Ca": 1.55, "I": -0.78, "Br": -0.81}, "mean_basin_volumes_Å3": {"Cs": 40.3, "Ca": 13.8, "I": 53.1, "Br": 42.3}}, "structure": {"cell": {"a": 7.855, "c": 12.43}, "sites": [["Cs", "4b", 0, 0.5, 0.25], ["Ca", "4c", 0, 0, 0], ["I", "4a", 0, 0, 0.25], ["Br", "8h", 0.1889, 0.6889, 0]], "relaxed_in": "r²SCAN+rVV10", "starting_structure": "a calculated one, made by putting other elements into a structure from the Materials Project or the Crystallography Open Database and relaxing it with the learned potential PET-OMat"}, "ground_state": {"method": "r²SCAN+rVV10", "program": "our DFT code", "energy_above_hull_meV_per_atom": 4, "magnetic_order": "none"}, "run_times": {"this_property": ["Our DFT code, r²SCAN+rVV10 single point with Bader charges (10 atoms, 5×5×5 k-mesh): 36 s on 4 vCPUs (Intel Xeon)."]}}